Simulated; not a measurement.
{"formula": "C10H2F4O2S", "space_group": "P-1", "property": "relaxed structure and formation energy", "method": {"name": "r²SCAN+rVV10", "program": "dft", "known_error": "On molecular and organic crystals with hydrogen in our tests, none with a Hubbard U, it put 14 formation energies 0.1 eV per atom below their measured enthalpies, and made volumes 5% too small, on average. Its competing phases and elements may have used any of our builds. Put on one zero, their energies agreed within 0.13 meV per atom in nine of ten, but about one magnetic run in fifty ended in another state."}, "notes": ["A learned potential took the relaxation's first steps, and DFT finished it. No distortion of lower symmetry was looked for, except any that an order of spins or orbitals brings, so the crystal may be unstable against one.", "The hull is built from a list of measured and predicted phases of these elements, in the same method. Most of those were relaxed by a learned potential and then loosely by DFT, which in a few left the potential's cell as it was.", "The cohesive energy is relative to free atoms, and not to free molecules.", "An organic compound can lie far above the hull and still keep, since its bonds change only over high barriers.", "The groups are judged by their atoms' distances, and leave out bonds to metals.", "A label such as C1 counts that element's sites, in the structure's order.", "The formation energy is relative to graphite, H₂ molecules, O₂ molecules, orthorhombic S₈ and F₂ molecules.", "Our list of phases has no other structure of this formula, so none was compared.", "In a crystal of molecules, the gap in r²SCAN+rVV10 was typically 35 to 45% narrower than by G₀W₀ in our tests."], "values": {"formation_energy_eV_per_atom": -0.445, "energy_above_hull_meV_per_atom": 395, "cohesive_energy_eV_per_atom": 5.4, "band_gap_eV": 3.19, "gap_is_direct": false, "least_direct_gap_eV": 3.31, "density_g_per_cm3": 2.03, "volume_Å3_per_atom": 11.3, "magnetic_order": "none", "covalent_groups_of_non_metals_per_formula_unit": {"C10H2F4O2S": 1}, "dimensions_of_bonding": 0, "is_polar": false, "nearest_neighbours_Å": {"C–H": 1.08, "C–F": 1.33, "C–C": 1.36, "C–O": 1.37, "C–S": 1.71}, "neighbours": {"C1, C6, C9 and C10": "1 F at 1.33 to 1.34 Å and 2 C at 1.39 Å", "C2, C3, C4 and C5": "1 O at 1.37 to 1.38 Å and 2 C at 1.36 to 1.41 Å", "C7 and C8": "1 H at 1.08 Å, 1 C at 1.36 Å and 1 S at 1.71 to 1.72 Å (C–C–S 110°)", "H1 and H2": "1 C at 1.08 Å", "O1 and O2": "2 C at 1.37 to 1.38 Å (114° apart)", "S": "2 C at 1.71 and 1.72 Å (93° apart)", "F1, F2, F3 and F4": "1 C at 1.33 to 1.34 Å"}, "lowest_mixture_of_other_formulas": [{"formula": "C", "share_of_atoms": 0.447}, {"formula": "HF", "space_group": "Cmc2_1", "share_of_atoms": 0.21, "formation_energy_eV_per_atom": -1.678, "structure_is_from": "our own calculations"}, {"formula": "CO2", "space_group": "Pa-3", "share_of_atoms": 0.158, "formation_energy_eV_per_atom": -1.384, "structure_is_from": "the Materials Project"}, {"formula": "CF4", "space_group": "C2/c", "share_of_atoms": 0.132, "formation_energy_eV_per_atom": -2.036, "structure_is_from": "the Materials Project"}, {"formula": "S", "share_of_atoms": 0.053}], "energy_above_that_mixture_meV_per_atom": 395}, "measured": ["Measured at 120 K: a = 5.802 Å, b = 7.638 Å, c = 11.243 Å, α = 108.56°, β = 94.51° and γ = 104.16° (Krompiec et al., Journal of Materials Chemistry C, 2018; COD 7237032). The relaxed volume is 4.8% smaller. In the measured cell, the relaxed fractional coordinates put every atom but H within 0.15 Å of its measured place, and every H within 0.28 Å. A measured place of H is often rough, above all where it was found with X-rays, which hardly see H and put it too near the atom that it is bonded to.", "Measured: volume 11.88 Å³/atom (120 K, diffraction)."], "structure": {"cell": {"a": 5.594, "b": 8.074, "c": 10.573, "alpha": 106.84, "beta": 99.61, "gamma": 103.73}, "sites": [["C", "2i", 0.0993, 0.3851, 0.0763], ["C", "2i", 0.1176, 0.5929, 0.2969], ["C", "2i", 0.1173, 0.3059, 0.5042], ["C", "2i", 0.1267, 0.5093, 0.7104], ["C", "2i", 0.132, 0.7956, 0.504], ["C", "2i", 0.1433, 0.7165, 0.9311], ["C", "2i", 0.2097, 0.2305, 0.3978], ["C", "2i", 0.2304, 0.9477, 0.6173], ["C", "2i", 0.2265, 0.5394, 0.1893], ["C", "2i", 0.2543, 0.6626, 0.8245], ["H", "2i", 0.3919, 0.2806, 0.3791], ["H", "2i", 0.4132, 0.0489, 0.6466], ["O", "2i", 0.2483, 0.4671, 0.6088], ["O", "2i", 0.2592, 0.7437, 0.4061], ["S", "2i", -0.013, 0.0343, 0.2866], ["F", "2i", 0.21, 0.3371, 0.9751], ["F", "2i", 0.2687, 0.8648, 0.039], ["F", "2i", 0.4579, 0.6388, 0.1937], ["F", "2i", 0.4872, 0.7613, 0.8311]], "relaxed_in": "r²SCAN+rVV10", "before_relaxation": {"source": "a measured one from the Crystallography Open Database", "space_group": "P-1", "cell": {"a": 5.802, "b": 7.638, "c": 11.243, "alpha": 108.56, "beta": 94.51, "gamma": 104.16}, "sites": [["C", "2i", 0.1096, 0.3846, 0.0807], ["C", "2i", 0.1175, 0.5894, 0.2943], ["C", "2i", 0.1212, 0.3089, 0.5087], ["C", "2i", 0.1207, 0.5098, 0.7124], ["C", "2i", 0.123, 0.7902, 0.4983], ["C", "2i", 0.1262, 0.7145, 0.9251], ["C", "2i", 0.2139, 0.2336, 0.4038], ["C", "2i", 0.2151, 0.9419, 0.609], ["C", "2i", 0.2299, 0.5361, 0.1901], ["C", "2i", 0.2414, 0.6616, 0.8225], ["H", "2i", 0.371, 0.2808, 0.3924], ["H", "2i", 0.3717, 0.0234, 0.6297], ["O", "2i", 0.2494, 0.4676, 0.6132], ["O", "2i", 0.2532, 0.7374, 0.4013], ["S", "2i", 0.0009, 0.0392, 0.295], ["F", "2i", 0.2222, 0.3339, 0.9805], ["F", "2i", 0.2456, 0.8629, 0.0313], ["F", "2i", 0.4581, 0.6334, 0.1948], ["F", "2i", 0.4706, 0.758, 0.8277]]}}, "notes_on_the_results": {"notes": ["The strongest bonds, judged by their lengths, form separate C₁₀H₂O₂SF₄ groups, and the shortest contact between those is H–F at 2.38 Å. Between atoms other than H it is F–F at 2.79 Å.", "No moments survive from a start with parallel spins.", "The band gap is indirect, from the zone-boundary point k = (0.5, −0.5, 0) to the zone-boundary point k = (0, 0, 0.5). The least direct gap lies at a point near k = (−0.04, 0.21, 0.21). Here k is in the reciprocal axes of the conventional cell."]}, "run_times": {"relaxation_and_ground_state": ["The learned potential PET-MAD, first guess at the structure, which DFT may not use (38 atoms): 17 s on 4 vCPUs (Intel Xeon).", "r²SCAN+rVV10 single point (38 atoms, 24 k-points, spin-polarised): 13 s on 16 vCPUs (AMD EPYC).", "r²SCAN+rVV10 relaxation, 3 runs (38 atoms): from 10 s (24 k-points, 2 steps) to 35 s (24 k-points, 16 steps) on 16 vCPUs (AMD EPYC), summing to 67 s.", "r²SCAN+rVV10 single point with band energies, 3 runs (38 atoms, 24 k-points): from 10 s (bands at 15 k-points) to 22 s (bands at 115 k-points) on 16 vCPUs (AMD EPYC), summing to 45 s.", "Together these used 34 vCPU-minutes."]}}